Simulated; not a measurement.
{"material": "Bi(0001) on VB(101) (CrB structure)", "family": "metal films on borides", "design": {"metal": "Bi(0001)", "substrate": "VB(101)"}, "interface": "Bi(0001) on VB(101) (CrB structure)", "metal_structure": "α-arsenic", "model": "A clean film on a clean face, at 0 K. It is strained to a common cell with at least six of its atoms to a layer, and never to a smaller one or a multiple of that, even where the two lattices match, so it usually meets the face at many different sites. The work of adhesion is the work to part them, or twice the metal's surface energy if that is less. The contact angle follows from it by the Young–Dupré equation.", "method": "r²SCAN+rVV10 with PAW at 450 eV, in the DFT code. The learned potential PET-MAD searched for the face's reconstruction and the film's placing, and DFT relaxed the lowest that it found, with the ceramic's lower half held and the film's outer layers rigid. There is no dipole correction. Each material's crystal and surface energy, and an insulator's band edges, were calculated once beforehand, and aren't among this design's timed runs.", "check_against_measurements": {"summary": "The work of adhesion was compared with published wetting, mostly read at second hand (Samsonov 1973, Passerone 2006 and 2007, and others). Nearly all is of liquid drops, whose works were divided by 0.78, the median ratio of the liquids' measured tensions to the calculated surface energies. On 18 pairs, changes were 1.21 J/m² off, against 1.36 for predicting none. All 18 were calculated to wet fully, though 13 were measured at over 90°, perhaps on oxidised faces. Each value is then twice the metal's surface energy, whatever the substrate. With one disputed pair, Cu on TiB₂, the method is no better than predicting no change. The height is unchecked. Those pairs are all on TiB₂, ZrB₂ and HfB₂, so the other borides are unchecked, as are films of Sb, Bi and compounds.", "properties": {"work of adhesion": {"bar": "missed, with an error in a change of 1.21 J/m² where at most 0.45 was allowed, and 55% of signs right where 80% were needed", "least_change_taken_as_resolved": "1.3 J/m²"}}}, "known_limit": "The work to part is the strained film's, while the metal's surface energy is the unstrained one. The contact angle, the cap on the work of adhesion and any interface energy therefore mix the two, and may be biased where the strain changes the film's area by over 5%, as it does in this cell. The size of that bias wasn't calculated.", "warnings": ["To fit the cell, the film is strained by over 7% in one direction, far more than a thick film would hold. The work to part is that strained film's, while the metal's surface energy, which sets the contact angle and caps the work of adhesion, is the unstrained one.", "There is no spin–orbit coupling, which weakens the bonds of metallic bismuth, and lowers the conduction edge of a compound of lead or bismuth."], "caution": "Some of these results are doubtful; see the notes after them.", "work_of_adhesion_J_per_m2": 0.62, "work_to_part_J_per_m2": 1.73, "work_to_part_before_sides_relax_J_per_m2": 2.72, "work_to_part_by_PET_MAD_J_per_m2": 1.48, "given_back_as_sides_relax_J_per_m2": {"film": 0.89, "ceramic": 0.1}, "contact_angle_degrees": 0, "metal_surface_energy_J_per_m2": 0.31, "ceramic_surface_energy_mean_of_both_faces_J_per_m2": 3.91, "first_layer_above_highest_ceramic_atom_angstrom": 1.6, "first_layer_to_nearest_ceramic_atom": {"Bi–V": {"least_angstrom": 2.79, "mean_angstrom": 2.85, "film_atoms": 7, "film_atoms_near_the_least": 7, "near_means_within_angstrom": 0.35}, "Bi–B": {"least_angstrom": 2.41, "mean_angstrom": 2.78, "film_atoms": 7, "film_atoms_near_the_least": 3, "near_means_within_angstrom": 0.35}}, "in_the_top_angstrom_of_a_cell_of_the_bare_face": "4 B and 2 V", "area_angstrom2": 135.2, "film_principal_strains": [0.08, 0.0104], "angle_as_laid_between_film_shortest_in_plane_bond_and_face_shortest_repeat_degrees": 28.4, "k_mesh": [3, 2, 1], "crystals": ["VB is indexed in Cmcm, with a = 3.025 Å, b = 7.993 Å, c = 2.954 Å, as DFT relaxed it. It started from the Crystallography Open Database's entry 2107291, which PET-MAD relaxed first.", "Bi is indexed in R-3m, with a = 4.521 Å, c = 12.034 Å, as DFT relaxed it. It started from the Crystallography Open Database's entry 9009658, which PET-MAD relaxed first."], "structure_relaxed_by_PET_MAD": {"cell_angstrom": [[-8.457, 0.0, 0.0], [-4.228, -15.987, 0.0], [0.0, 0.0, 30.095]], "elements": ["V", "V", "V", "V", "V", "V", "V", "V", "B", "B", "B", "B", "B", "B", "B", "B", "V", "V", "V", "V", "V", "V", "V", "V", "B", "B", "B", "B", "B", "B", "B", "B", "V", "V", "V", "V", "V", "V", "V", "V", "B", "B", "B", "B", "B", "B", "B", "B", "V", "V", "V", "V", "V", "V", "V", "V", "B", "B", "B", "B", "B", "B", "B", "B", "V", "V", "V", "V", "B", "B", "B", "B", "V", "V", "V", "V", "B", "B", "B", "B", "V", "V", "V", "V", "V", "V", "V", "V", "B", "B", "B", "B", "B", "B", "B", "B", "V", "V", "V", "V", "V", "V", "V", "V", "B", "B", "B", "B", "B", "B", "B", "B", "V", "V", "V", "V", "V", "V", "V", "V", "B", "B", "B", "B", "B", "B", "B", "B", "Bi", "Bi", "Bi", "Bi", "Bi", "Bi", "Bi", "Bi", "Bi", "Bi", "Bi", "Bi", "Bi", "Bi", "Bi", "Bi", "Bi", "Bi", "Bi", "Bi", "Bi", "Bi", "Bi", "Bi", "Bi", "Bi", "Bi", "Bi", "Bi", "Bi", "Bi", "Bi", "Bi", "Bi", "Bi", "Bi", "Bi", "Bi", "Bi", "Bi", "Bi", "Bi"], "positions_angstrom": [[-7.904, -2.786, 5.536], [-3.676, -2.786, 5.536], [-7.904, -10.78, 5.536], [-3.676, -10.78, 5.536], [-5.79, -1.212, 5.536], [-1.561, -1.212, 5.536], [-5.79, -9.205, 5.536], [-10.018, -9.205, 5.536], [-7.862, -0.554, 5.5], [-3.634, -0.554, 5.5], [-7.862, -8.547, 5.5], [-3.634, -8.547, 5.5], [-5.748, -3.444, 5.5], [-1.52, -3.444, 5.5], [-5.748, -11.438, 5.5], [-9.977, -11.438, 5.5], [-6.819, -6.838, 6.544], [-2.591, -6.838, 6.544], [-6.819, -14.831, 6.544], [-11.048, -14.831, 6.544], [-4.705, -5.153, 6.545], [-8.934, -5.153, 6.545], [-4.705, -13.146, 6.545], [-8.934, -13.146, 6.545], [-6.813, -4.53, 6.384], [-2.584, -4.53, 6.384], [-6.813, -12.524, 6.384], [-11.041, -12.524, 6.384], [-4.698, -7.461, 6.384], [-8.927, -7.461, 6.384], [-4.698, -15.454, 6.384], [-8.927, -15.454, 6.384], [-5.725, -2.806, 7.592], [-1.497, -2.806, 7.592], [-5.725, -10.8, 7.592], [-9.954, -10.8, 7.592], [-7.839, -1.191, 7.592], [-3.611, -1.191, 7.592], [-7.839, -9.184, 7.592], [-3.611, -9.184, 7.592], [-5.718, -0.486, 7.57], [-1.49, -0.486, 7.57], [-5.718, -8.479, 7.57], [-9.947, -8.479, 7.57], [-7.833, -3.511, 7.57], [-3.604, -3.511, 7.57], [-7.833, -11.504, 7.57], [-3.604, -11.504, 7.57], [-4.645, -6.813, 8.627], [-8.873, -6.813, 8.627], [-4.645, -14.806, 8.627], [-8.873, -14.806, 8.627], [-6.759, -5.177, 8.627], [-2.53, -5.177, 8.627], [-6.759, -13.171, 8.627], [-10.987, -13.171, 8.627], [-4.645, -4.499, 8.627], [-8.873, -4.499, 8.627], [-4.645, -12.492, 8.627], [-8.873, -12.492, 8.627], [-6.759, -7.491, 8.627], [-2.53, -7.491, 8.627], [-6.759, -15.485, 8.627], [-10.987, -15.485, 8.627], [-7.785, -2.815, 9.714], [-3.559, -2.819, 9.713], [-7.785, -10.816, 9.718], [-3.56, -10.819, 9.719], [-7.79, -0.498, 9.695], [-3.56, -0.498, 9.699], [-7.789, -8.495, 9.688], [-3.556, -8.503, 9.707], [-5.674, -1.174, 9.711], [-1.446, -1.178, 9.71], [-5.671, -9.176, 9.712], [-9.906, -9.176, 9.708], [-5.67, -3.493, 9.705], [-1.445, -3.492, 9.71], [-5.673, -11.491, 9.712], [-9.902, -11.495, 9.709], [-6.708, -6.806, 10.731], [-2.477, -6.808, 10.738], [-6.705, -14.802, 10.755], [-10.939, -14.796, 10.746], [-4.591, -5.19, 10.744], [-8.819, -5.186, 10.739], [-4.595, -13.185, 10.746], [-8.818, -13.189, 10.761], [-6.7, -4.5, 10.761], [-2.478, -4.498, 10.762], [-6.704, -12.497, 10.78], [-10.934, -12.497, 10.774], [-4.591, -7.502, 10.756], [-8.827, -7.493, 10.742], [-4.598, -15.487, 10.756], [-8.823, -15.485, 10.769], [-5.62, -2.816, 11.821], [-1.388, -2.843, 11.829], [-5.624, -10.814, 11.826], [-9.852, -10.827, 11.804], [-7.747, -1.167, 11.764], [-3.515, -1.175, 11.764], [-7.741, -9.143, 11.756], [-3.51, -9.173, 11.829], [-5.642, -0.483, 11.852], [-1.39, -0.513, 11.878], [-5.634, -8.477, 11.854], [-9.846, -8.494, 11.872], [-7.749, -3.534, 11.825], [-3.508, -3.506, 11.868], [-7.753, -11.513, 11.863], [-3.519, -11.512, 11.862], [-4.537, -6.815, 12.83], [-8.764, -6.798, 12.835], [-4.538, -14.811, 12.862], [-8.769, -14.836, 12.893], [-6.65, -5.211, 12.863], [-2.442, -5.199, 12.858], [-6.658, -13.156, 12.914], [-10.886, -13.163, 12.905], [-4.556, -4.539, 12.791], [-8.779, -4.611, 12.818], [-4.557, -12.555, 12.783], [-8.79, -12.571, 12.82], [-6.682, -7.447, 12.792], [-2.42, -7.448, 12.788], [-6.648, -15.452, 12.802], [-10.92, -15.448, 12.792], [-13.047, -5.007, 15.189], [-10.446, -3.121, 14.785], [-13.006, -1.417, 14.354], [-13.095, -9.014, 14.578], [-18.965, -7.038, 15.226], [-13.02, -12.72, 15.186], [-17.137, -13.207, 15.366], [-15.734, -6.818, 15.34], [-8.87, -4.652, 17.04], [-15.847, -2.766, 14.203], [-15.792, -10.424, 14.217], [-10.561, -10.689, 14.542], [-10.59, 0.633, 15.185], [-19.548, -15.248, 15.229], [-14.722, -4.408, 18.971], [-10.494, -2.124, 18.971], [-6.266, 0.16, 18.971], [-14.722, -8.975, 18.971], [-10.494, -6.691, 18.971], [-14.722, -13.543, 18.971], [-10.494, -11.259, 18.971], [-11.904, -4.408, 20.584], [-7.675, -2.124, 20.584], [-11.904, 0.16, 20.584], [-11.904, -8.975, 20.584], [-16.132, -6.691, 20.584], [-11.904, -13.543, 20.584], [-16.132, -11.259, 20.584], [-13.313, -6.691, 22.982], [-9.085, -4.408, 22.982], [-13.313, -2.124, 22.982], [-13.313, -11.259, 22.982], [-9.085, -8.975, 22.982], [-9.085, 0.16, 22.982], [-17.541, -13.543, 22.982], [-14.722, -4.408, 24.595], [-10.494, -2.124, 24.595], [-6.266, 0.16, 24.595], [-14.722, -8.975, 24.595], [-10.494, -6.691, 24.595], [-14.722, -13.543, 24.595], [-10.494, -11.259, 24.595]]}, "structure_relaxed_by_DFT": {"cell_angstrom": [[-8.457, 0.0, 0.0], [-4.228, -15.987, 0.0], [0.0, 0.0, 30.095]], "elements": ["V", "V", "V", "V", "V", "V", "V", "V", "B", "B", "B", "B", "B", "B", "B", "B", "V", "V", "V", "V", "V", "V", "V", "V", "B", "B", "B", "B", "B", "B", "B", "B", "V", "V", "V", "V", "V", "V", "V", "V", "B", "B", "B", "B", "B", "B", "B", "B", "V", "V", "V", "V", "V", "V", "V", "V", "B", "B", "B", "B", "B", "B", "B", "B", "V", "V", "V", "V", "B", "B", "B", "B", "V", "V", "V", "V", "B", "B", "B", "B", "V", "V", "V", "V", "V", "V", "V", "V", "B", "B", "B", "B", "B", "B", "B", "B", "V", "V", "V", "V", "V", "V", "V", "V", "B", "B", "B", "B", "B", "B", "B", "B", "V", "V", "V", "V", "V", "V", "V", "V", "B", "B", "B", "B", "B", "B", "B", "B", "Bi", "Bi", "Bi", "Bi", "Bi", "Bi", "Bi", "Bi", "Bi", "Bi", "Bi", "Bi", "Bi", "Bi", "Bi", "Bi", "Bi", "Bi", "Bi", "Bi", "Bi", "Bi", "Bi", "Bi", "Bi", "Bi", "Bi", "Bi", "Bi", "Bi", "Bi", "Bi", "Bi", "Bi", "Bi", "Bi", "Bi", "Bi", "Bi", "Bi", "Bi", "Bi"], "positions_angstrom": [[-7.904, -2.786, 5.536], [-3.676, -2.786, 5.536], [-7.904, -10.78, 5.536], [-3.676, -10.78, 5.536], [-5.79, -1.212, 5.536], [-1.561, -1.212, 5.536], [-5.79, -9.205, 5.536], [-10.018, -9.205, 5.536], [-7.862, -0.554, 5.5], [-3.634, -0.554, 5.5], [-7.862, -8.547, 5.5], [-3.634, -8.547, 5.5], [-5.748, -3.444, 5.5], [-1.52, -3.444, 5.5], [-5.748, -11.438, 5.5], [-9.977, -11.438, 5.5], [-6.819, -6.838, 6.544], [-2.591, -6.838, 6.544], [-6.819, -14.831, 6.544], [-11.048, -14.831, 6.544], [-4.705, -5.153, 6.545], [-8.934, -5.153, 6.545], [-4.705, -13.146, 6.545], [-8.934, -13.146, 6.545], [-6.813, -4.53, 6.384], [-2.584, -4.53, 6.384], [-6.813, -12.524, 6.384], [-11.041, -12.524, 6.384], [-4.698, -7.461, 6.384], [-8.927, -7.461, 6.384], [-4.698, -15.454, 6.384], [-8.927, -15.454, 6.384], [-5.725, -2.806, 7.592], [-1.497, -2.806, 7.592], [-5.725, -10.8, 7.592], [-9.954, -10.8, 7.592], [-7.839, -1.191, 7.592], [-3.611, -1.191, 7.592], [-7.839, -9.184, 7.592], [-3.611, -9.184, 7.592], [-5.718, -0.486, 7.57], [-1.49, -0.486, 7.57], [-5.718, -8.479, 7.57], [-9.947, -8.479, 7.57], [-7.833, -3.511, 7.57], [-3.604, -3.511, 7.57], [-7.833, -11.504, 7.57], [-3.604, -11.504, 7.57], [-4.645, -6.813, 8.627], [-8.873, -6.813, 8.627], [-4.645, -14.806, 8.627], [-8.873, -14.806, 8.627], [-6.759, -5.177, 8.627], [-2.53, -5.177, 8.627], [-6.759, -13.171, 8.627], [-10.987, -13.171, 8.627], [-4.645, -4.499, 8.627], [-8.873, -4.499, 8.627], [-4.645, -12.492, 8.627], [-8.873, -12.492, 8.627], [-6.759, -7.491, 8.627], [-2.53, -7.491, 8.627], [-6.759, -15.485, 8.627], [-10.987, -15.485, 8.627], [-7.788, -2.816, 9.708], [-3.557, -2.822, 9.709], [-7.787, -10.823, 9.712], [-3.559, -10.82, 9.709], [-7.795, -0.492, 9.685], [-3.562, -0.5, 9.705], [-7.793, -8.49, 9.687], [-3.56, -8.504, 9.71], [-5.681, -1.175, 9.698], [-1.454, -1.177, 9.695], [-5.677, -9.174, 9.7], [-9.909, -9.17, 9.698], [-5.67, -3.497, 9.708], [-1.444, -3.497, 9.707], [-5.675, -11.495, 9.713], [-9.901, -11.494, 9.711], [-6.708, -6.799, 10.711], [-2.482, -6.8, 10.716], [-6.713, -14.795, 10.746], [-10.941, -14.784, 10.717], [-4.59, -5.209, 10.717], [-8.817, -5.197, 10.719], [-4.593, -13.197, 10.727], [-8.821, -13.202, 10.742], [-6.7, -4.504, 10.745], [-2.482, -4.498, 10.749], [-6.708, -12.498, 10.77], [-10.938, -12.49, 10.769], [-4.597, -7.515, 10.744], [-8.832, -7.494, 10.738], [-4.607, -15.494, 10.744], [-8.827, -15.496, 10.761], [-5.615, -2.833, 11.806], [-1.394, -2.845, 11.816], [-5.628, -10.834, 11.811], [-9.856, -10.828, 11.804], [-7.755, -1.162, 11.739], [-3.533, -1.178, 11.781], [-7.75, -9.137, 11.739], [-3.512, -9.175, 11.817], [-5.654, -0.513, 11.853], [-1.395, -0.543, 11.894], [-5.64, -8.509, 11.858], [-9.848, -8.517, 11.889], [-7.747, -3.53, 11.82], [-3.51, -3.494, 11.877], [-7.752, -11.503, 11.874], [-3.52, -11.485, 11.873], [-4.544, -6.826, 12.809], [-8.77, -6.804, 12.831], [-4.549, -14.819, 12.835], [-8.781, -14.839, 12.874], [-6.65, -5.228, 12.856], [-2.442, -5.198, 12.83], [-6.642, -13.18, 12.91], [-10.895, -13.164, 12.89], [-4.56, -4.563, 12.76], [-8.784, -4.609, 12.793], [-4.556, -12.542, 12.769], [-8.793, -12.581, 12.805], [-6.686, -7.467, 12.766], [-2.427, -7.442, 12.758], [-6.643, -15.451, 12.799], [-10.927, -15.445, 12.743], [-12.982, -4.926, 15.13], [-10.452, -2.974, 14.648], [-13.026, -1.372, 14.385], [-13.0, -9.035, 14.547], [-18.933, -6.995, 15.163], [-12.97, -12.603, 15.157], [-16.992, -13.206, 15.281], [-15.669, -6.766, 15.251], [-8.87, -4.552, 16.834], [-15.821, -2.739, 14.14], [-15.728, -10.364, 14.196], [-10.458, -10.628, 14.529], [-10.378, 0.596, 15.189], [-19.622, -15.227, 15.13], [-14.687, -4.379, 18.582], [-10.459, -2.096, 18.582], [-6.23, 0.188, 18.582], [-14.687, -8.947, 18.582], [-10.459, -6.663, 18.582], [-14.687, -13.515, 18.582], [-10.459, -11.231, 18.582], [-11.868, -4.379, 20.194], [-7.64, -2.096, 20.194], [-11.868, 0.188, 20.194], [-11.868, -8.947, 20.194], [-16.096, -6.663, 20.194], [-11.868, -13.515, 20.194], [-16.096, -11.231, 20.194], [-13.278, -6.663, 22.593], [-9.049, -4.379, 22.593], [-13.278, -2.096, 22.593], [-13.278, -11.231, 22.593], [-9.049, -8.947, 22.593], [-9.049, 0.188, 22.593], [-17.506, -13.515, 22.593], [-14.687, -4.379, 24.206], [-10.459, -2.096, 24.206], [-6.23, 0.188, 24.206], [-14.687, -8.947, 24.206], [-10.459, -6.663, 24.206], [-14.687, -13.515, 24.206], [-10.459, -11.231, 24.206]]}, "work_of_adhesion_is_capped": "The calculated work to part is larger than the metal's own work of cohesion, so the work of adhesion is the latter. The work to part is the interface's, and a margin of under about 0.1 J/m² doesn't settle which would break first.", "notes_on_the_results": {"warnings": ["The first layer's atoms have moved sideways against one another by 1.1 Å in rms, so that layer has turned or rearranged under the rest of the film, and the results are for that structure. In PET-MAD this placing takes 1.48 J/m² to part, against a median of 1.43 for all 16.", "Relaxed from where they part, the two sides would give 2.06 J/m². The work to part is less, since a side lies lower when it's relaxed as it was first made.", "In every placing that PET-MAD tried, some atom left its layer, so this interface is not abrupt."]}, "run_times": ["search of a film's placings with PET-MAD (170 atoms): 301 s on 16 vCPUs (AMD EPYC).", "r²SCAN+rVV10 relaxation of a slab, 7 runs (42 to 170 atoms): 33 to 645 s each on 16 vCPUs (AMD EPYC, Intel Xeon)."]}